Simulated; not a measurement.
{"formula": "HfPdGa2", "space_group": "Pnma", "property": "relaxed structure and formation energy", "method": {"name": "r²SCAN", "program": "dft", "known_error": "On alloys and other crystals with few anions or none in our tests, it missed measured formation enthalpies by 0.05 eV per atom and volumes by 1.5% on average. Its competing phases and elements may have used any of our builds. Put on one zero, their energies agreed within 0.13 meV per atom in nine of ten, but about one magnetic run in fifty ended in another state."}, "notes": ["A learned potential took the relaxation's first steps, and DFT finished it. No distortion of lower symmetry was looked for, except any that an order of spins or orbitals brings, so the crystal may be unstable against one.", "The values with spin–orbit coupling rest on a further run, with no atom moved. All the others leave it out.", "The hull is built from a list of measured and predicted phases of these elements, in the same method. Most of those were relaxed by a learned potential and then loosely by DFT, which in a few left the potential's cell as it was.", "In our tests the cohesive energies of 22 transition metals missed by 0.4 eV per atom on average, and a compound carries its elements' errors in proportion.", "The states at the Fermi level are averaged over about 0.1 eV.", "A label such as Ga1 counts that element's sites, in the structure's order.", "The formation energy is relative to hcp Hf, fcc Pd (ferromagnetic in r²SCAN, unlike the real metal; the moments lower that metal by about 10 meV per Pd atom) and α-Ga.", "Our list of phases has no other structure of this formula, so none was compared."], "structure": {"cell": {"a": 6.555, "b": 4.067, "c": 9.831}, "sites": [["Hf", "4c", 0.2469, 0.25, 0.1803], ["Pd", "4c", 0.4318, 0.25, 0.9052], ["Ga", "4c", 0.0528, 0.25, 0.8377], ["Ga", "4c", 0.2837, 0.25, 0.4693]], "relaxed_in": "r²SCAN", "before_relaxation": {"source": "a calculated one from the Alexandria database", "space_group": "Pnma", "cell": {"a": 6.608, "b": 4.095, "c": 9.911}, "sites": [["Hf", "4c", 0.2477, 0.25, 0.1804], ["Pd", "4c", 0.4318, 0.25, 0.9056], ["Ga", "4c", 0.0522, 0.25, 0.8368], ["Ga", "4c", 0.2848, 0.25, 0.4697]]}}, "values": {"formation_energy_eV_per_atom": -0.645, "energy_above_hull_meV_per_atom": 0, "cohesive_energy_eV_per_atom": 4.68, "band_gap_eV": 0.0, "states_at_fermi_level_per_eV_per_atom": 0.15, "unenhanced_sommerfeld_coefficient_mJ_per_K2_per_mol_of_atoms": 0.35, "density_g_per_cm3": 10.76, "volume_Å3_per_atom": 16.38, "magnetic_order": "none", "formation_energy_with_spin_orbit_eV_per_atom": -0.643, "band_gap_with_spin_orbit_eV": 0.0, "states_at_fermi_level_with_spin_orbit_per_eV_per_atom": 0.16, "dimensions_of_bonding": 3, "is_polar": false, "nearest_neighbours_Å": {"Pd–Ga": 2.52, "Hf–Ga": 2.83}, "neighbours": {"Hf": "8 Ga (7 at 2.83 to 2.91 and 1 at 3.37 Å), 5 Pd (1 at 2.96, 2 at 3.05 and 2 at 3.22 Å) and 2 Hf at 3.55 Å", "Pd": "5 Ga at 2.52 to 2.62 Å, 2 Pd at 2.90 Å and 5 Hf (1 at 2.96, 2 at 3.05 and 2 at 3.22 Å) [cuboctahedron]", "Ga1": "2 Pd at 2.52 and 2.57 Å, 3 Ga (1 at 2.59 and 2 at 2.64 Å) and 4 Hf (2 at 2.83 and 2 at 2.87 Å)", "Ga2": "3 Pd (2 at 2.55 and 1 at 2.62 Å), 3 Ga (1 at 2.59 and 2 at 2.64 Å) and 4 Hf (1 at 2.85, 2 at 2.91 and 1 at 3.37 Å)"}, "lowest_mixture_of_other_formulas": [{"formula": "Hf2Ga3", "space_group": "Fdd2", "share_of_atoms": 0.417, "formation_energy_eV_per_atom": -0.561, "structure_is_from": "the Materials Project"}, {"formula": "PdGa", "space_group": "P2_13", "share_of_atoms": 0.333, "formation_energy_eV_per_atom": -0.656, "structure_is_from": "the Materials Project"}, {"formula": "HfPdGa", "space_group": "P-62c", "share_of_atoms": 0.25, "formation_energy_eV_per_atom": -0.749, "structure_is_from": "the Materials Project"}], "energy_above_that_mixture_meV_per_atom": -5}, "notes_on_the_results": {"notes": ["The relaxed crystal is itself among the listed phases, one from Alexandria.", "No lower state came from starting with parallel spins.", "It has no gap, as the valence and conduction bands overlap, by at least 0.41 eV.", "With spin–orbit coupling it has no gap, as the valence and conduction bands overlap by at least 0.34 eV. Without it there is none, as they overlap by at least 0.41 eV. The two overlaps come from different k-points, so a change in them needn't all be the coupling's."]}, "run_times": {"relaxation_and_ground_state": ["The learned potential PET-MAD, first guess at the structure, which DFT may not use (16 atoms): 14 s on 4 vCPUs (Intel Xeon).", "r²SCAN single point, 2 runs (16 atoms): 24 s (126 k-points, light settings) and 27 s (36 k-points, spin-polarised) on 4 vCPUs (Intel Xeon).", "r²SCAN single point, 3 runs (16 atoms): from 11 s (126 k-points, spin-polarised, light settings) to 16 s (336 k-points) on 16 vCPUs (Intel Xeon), summing to 42 s.", "r²SCAN relaxation, 2 runs (16 atoms): 13 s (105 k-points, 6 steps) and 16 s (168 k-points, 3 steps) on 16 vCPUs (Intel Xeon).", "r²SCAN single point with band energies, 2 runs (16 atoms, 168 k-points): 16 s (bands at 174 k-points) and 36 s (bands at 523 k-points) on 16 vCPUs (AMD EPYC).", "r²SCAN single point with band energies, 2 runs (16 atoms, 168 k-points): 29 s (bands at 16 k-points) and 50 s (bands at 8 k-points) on 4 vCPUs (Intel Xeon).", "r²SCAN single point with density of states (16 atoms, 105 k-points, 840-point k-mesh for the density of states): 22 s on 16 vCPUs (Intel Xeon).", "r²SCAN+SOC single point with density of states (16 atoms, 105 k-points, 840-point k-mesh for the density of states): 66 s on 16 vCPUs (AMD EPYC).", "r²SCAN+SOC single point with band energies (16 atoms, 105 k-points, bands at 16 k-points): 24 s on 16 vCPUs (AMD EPYC).", "Together these used 72 vCPU-minutes."]}}